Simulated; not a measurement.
{"formula": "SrCoZn11", "space_group": "C2/m", "property": "orbital make-up of the electronic states", "method": {"name": "r²SCAN, with Löwdin's projections of the states", "program": "our DFT code", "known_error": "In our tests on 61 crystals, our DFT code and VASP agreed within 0.05 eV on a centre and 1 point on a share nine times in ten, but another choice of orbitals often changes a share by 10 to 60% of itself, and typically moves a centre by 0.1 eV, or by 0.3 for an early metal's d and 0.7 for a metal's p."}, "notes": ["Our DFT code projects the states on free atoms' orbitals, made orthogonal by Löwdin's method, and our own script averages over energy, so counts and shares are approximate.", "A shell's centre is the mean energy of the middle 80% of its filled states, over all its element's atoms, and its marks are the means around their 10% and 90% points. Its count includes its share of the bonds, so a formally empty shell has one too.", "In our tests against measurement (in arXiv:1505.05245 and arXiv:2007.11150), r²SCAN put the d states of Zn and Cd 1.6 to 3.2 eV too high.", "Energies are from the Fermi level, and states are counted down to −12 eV, or −17 for Zn 3d. A shell may have gaps between its marks, so its centre is a mean and needn't be a level. Weight in a distant band can pull a mark far out, and the centre too.", "Densities of states are of both spins, and are converged to about 5%, except beside narrow peaks and in dips. Those at the Fermi level are averaged over about 0.1 eV, so beside a steep edge they take in its tail.", "The empty d shell of Sr is projected on for the shares, and not for the counts.", "The d shell of Sr is wide enough to take in part of the neighbours' states, so its weight at the Fermi level can be too high.", "The remaining notes are on the crystal's structure and ground state.", "r²SCAN puts the magnetic metals Cr, Fe and Co too low in energy beside many of their compounds, so one that has been made can seem unstable, most of all where that element is among its competing phases.", "r²SCAN can give a metal moments that are too large, or that the real one lacks, and can choose the wrong order."], "caution": "Some of these results are doubtful; see the notes after them.", "values": {"filled_shells": {"Co 3d": {"electrons_per_atom": 8.0, "centre_eV": -2.11, "lower_mark_eV": -3.6, "upper_mark_eV": -0.7}, "Zn 3d": {"electrons_per_atom": 10.0, "centre_eV": -7.64, "lower_mark_eV": -8.3, "upper_mark_eV": -7.1}}, "states_at_the_fermi_level_per_eV_per_atom": 0.31, "mean_states_per_eV_per_atom_in_ranges_from_the_fermi_level": {"−1.5 to 0 eV": 0.42, "−0.3 to 0 eV": 0.33, "0 to 0.3 eV": 0.31, "0 to 1.5 eV": 0.29}, "shares_at_the_fermi_level_percent": {"Sr 4d": 18, "Co 3d": 17, "Zn 3d": 2, "the rest": 63}, "states_at_the_fermi_level_per_eV_per_atom_of_its_element": {"Sr 4d": 0.73, "Co 3d": 0.68, "Zn 3d": 0.007}}, "structure": {"cell": {"a": 4.986, "b": 12.76, "c": 6.794, "beta": 110.84}, "sites": [["Sr", "2a", 0, 0, 0], ["Co", "2d", 0, 0.5, 0.5], ["Zn", "2c", 0, 0, 0.5], ["Zn", "4e", 0.25, 0.25, 0], ["Zn", "8j", 0.1086, 0.3854, 0.2361], ["Zn", "8j", 0.1893, 0.1754, 0.36]], "relaxed_in": "r²SCAN", "starting_structure": "a calculated one from the Alexandria database"}, "ground_state": {"method": "r²SCAN", "program": "our DFT code", "energy_above_hull_meV_per_atom": 88, "magnetic_order": "antiferromagnetic"}, "notes_on_the_results": {"notes": ["Within 1.5 eV of the Fermi level the density of states, per eV and atom and averaged over about 0.1 eV, is highest (0.51) at −1.15 eV. Within 1.5 eV of the Fermi level it is lowest (0.25) at +1.40 eV.", "The rest of the states lies in shells that aren't named, such as most elements' outer s, or in no orbital, as between the atoms. At the Fermi level it is so large that the named shells are a poor description. Most metals' empty p shells aren't projected on, so their neighbours' counts and shares take in part of that weight."]}, "run_times": {"this_property": ["Our DFT code, r²SCAN single point with density of states, 2 runs (26 atoms, 192 k-points, 1,176-point k-mesh for the density of states, spin-polarised): 2.8 to 3.7 min each on 16 vCPUs.", "Of these, the runs added for the analysis of the shells (methods run: r²SCAN) used 59 vCPU-minutes.", "Of these, the runs added for the analysis of the Fermi level (methods run: r²SCAN) used 45 vCPU-minutes.", "A calculation may also rest on runs that weren't added for it."]}}